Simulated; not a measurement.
{"formula": "Zn2MnPd2O8", "space_group": "C2/m", "property": "lattice thermal conductivity", "of": {"temperature_K": 600}, "method": {"name": "the phonons' Boltzmann equation with three-phonon, four-phonon and isotope scattering but none by spins, and wave-like tunnelling between branches, on forces from r²SCAN", "program": "The DFT code, phono3py 4.13 and FourPhonon 1.3, with our own scripts for the force constants", "known_error": "In our test of r²SCAN near 300 K on 44 crystals that are bonded in three dimensions, it lay typically 13% above single crystals' measured values and 50% above polycrystals', and one in ten was off by a factor of 2. None of those was a metal or a magnet, or held hydrogen."}, "notes": ["The crystal is taken as perfectly ordered, and any mixing of its elements on one kind of site, as in a solid solution, would usually lower the conductivity, and greatly if their masses differ widely.", "The conductivity is a mean over directions, for the perfect lattice as it is at 0 K, whether or not that survives to this temperature.", "The force constants were fitted to the forces in 54 randomly displaced supercells, with Born charges found by perturbation theory with PBEsol+U, on the crystal as relaxed in that, with a U of 3.9 eV on Mn.", "The strongest bonds set the cubic forces' share, which says little of a loosely held atom.", "The carriers' medians are weighted by the heat that each mode carries, and that of the free path needn't be the product of the other two. These medians follow whichever modes still carry the heat, so more scattering can raise them.", "The carriers' speed along a direction is only its part that way, and the figures that name no direction are of the mean.", "Branches are counted from the lowest at each wavevector.", "The phonons' mesh has 630 wavevectors, and a listed mode's share of the heat is that of all its equivalent wavevectors together. The modes nearest Γ also stand for the longer waves that the mesh misses, so their shares, and those of the lowest frequencies, depend on the mesh.", "Tunnelling between branches is in the conductivity, and is left out of the shares of the heat and of the medians.", "An element's sites are numbered in the order in which the structure lists them.", "The heat capacity and the diffusivity too are the vibrations' alone.", "Wavevectors q are in the reciprocal axes of the conventional cell.", "The remaining notes are on the crystal's structure and ground state.", "r²SCAN can choose the wrong magnetic order, or give one to a crystal that really has none."], "caution": "The crystal's structure or ground state is in some doubt; see the notes after the results.", "structure": {"cell": {"a": 9.649, "b": 5.927, "c": 5.028, "beta": 100.17}, "sites": [["Zn", "4i", 0.2981, 0, 0.9238], ["Mn", "2a", 0, 0, 0], ["Pd", "4h", 0, 0.2504, 0.5], ["O", "4i", 0.105, 0, 0.3533], ["O", "4i", 0.3886, 0, 0.6099], ["O", "8j", 0.1176, 0.2223, 0.8734]], "relaxed_in": "r²SCAN", "starting_structure": "a calculated one, made by putting other elements into a structure from the Materials Project or the Crystallography Open Database and relaxing it with the learned potential PET-OMat"}, "values": {"conductivity_W_per_m_K": 5.6, "conductivity_by_axis_W_per_m_K": {"a": 3.4, "b": 6.9, "c": 6.5}, "principal_conductivities_W_per_m_K": [3.3, 6.7, 6.9], "isotopically_pure_conductivity_W_per_m_K": 5.7, "conductivity_in_100_nm_grains_W_per_m_K": 3.8, "conductivity_by_axis_within_one_100_nm_grain_W_per_m_K": {"a": 2.1, "b": 4.9, "c": 4.4}, "frequency_below_which_heat_is_carried_in_100_nm_grains_cm-1": {"50%": 74, "90%": 234}, "percent_of_heat_by_the_lowest_three_branches_in_100_nm_grains": 77, "lattice_thermal_diffusivity_mm2_per_s": 1.6, "isochoric_heat_capacity_MJ_per_m3_K": 3.5, "heat_carriers": {"median_free_path_nm": 38, "median_speed_km_per_s": 3.6, "median_lifetime_ps": 8.6, "percent_of_heat_capacity_that_carries_half_the_heat": 0.45}, "heat_carriers_along_the_best_direction": {"median_speed_km_per_s": 3.0, "median_lifetime_ps": 7.1, "percent_of_heat_capacity_that_carries_half_the_heat": 0.27}, "heat_carriers_along_the_worst_direction": {"median_speed_km_per_s": 2.5, "median_lifetime_ps": 15, "percent_of_heat_capacity_that_carries_half_the_heat": 0.12}, "frequency_below_which_heat_is_carried_cm-1": {"50%": 62, "90%": 187}, "percent_of_heat_by_frequency_cm-1": {"0 to 50": 37, "50 to 100": 44, "100 to 150": 6, "150 to 200": 3, "200 to 250": 3, "250 to 300": 1, "over 300": 5}, "percent_of_heat_by_branch": {"1": 22, "2": 42, "3": 21, "4": 1, "5": 1, "6": 1, "7 to 39": 12}, "modes_that_carry_the_most_heat": [{"branch": 2, "at": "q = (0, 1/7, 0)", "equivalent_wavevectors": 2, "frequency_cm-1": 31, "speed_km_per_s": 3.8, "lifetime_ps": 73, "percent_of_heat": 4.0}, {"branch": 1, "at": "q = (0, 0, 1/9)", "equivalent_wavevectors": 2, "frequency_cm-1": 22, "speed_km_per_s": 3.6, "lifetime_ps": 84, "percent_of_heat": 3.6}, {"branch": 3, "at": "q = (0, 1/7, 0)", "equivalent_wavevectors": 2, "frequency_cm-1": 57, "speed_km_per_s": 6.9, "lifetime_ps": 19, "percent_of_heat": 3.3}, {"branch": 2, "at": "q = (0, 1/7, 1/9)", "equivalent_wavevectors": 4, "frequency_cm-1": 41, "speed_km_per_s": 3.6, "lifetime_ps": 41, "percent_of_heat": 3.2}, {"branch": 3, "at": "q = (0, 0, 1/9)", "equivalent_wavevectors": 2, "frequency_cm-1": 49, "speed_km_per_s": 6.3, "lifetime_ps": 23, "percent_of_heat": 3.0}, {"branch": 3, "at": "q = (1/5, 0, 0)", "equivalent_wavevectors": 2, "frequency_cm-1": 41, "speed_km_per_s": 5.9, "lifetime_ps": 27, "percent_of_heat": 2.8}, {"branch": 2, "at": "q = (1/5, 0, 0)", "equivalent_wavevectors": 2, "frequency_cm-1": 16, "speed_km_per_s": 2.7, "lifetime_ps": 120, "percent_of_heat": 2.6}, {"branch": 2, "at": "q = (1/5, 1/7, −1/9)", "equivalent_wavevectors": 4, "frequency_cm-1": 43, "speed_km_per_s": 3.5, "lifetime_ps": 31, "percent_of_heat": 2.2}], "heat_capacity_weighted_anharmonic_linewidth_percent_of_frequency": 3.9, "cubic_forces_at_classical_thermal_displacements_percent_of_harmonic": 20, "four_phonon_percent_of_heat_carrying_phonons_scattering": 15, "tunnelling_percent_of_conductivity": 9}, "ground_state": {"method": "r²SCAN", "program": "dft", "energy_above_hull_meV_per_atom": 39, "magnetic_order": "antiferromagnetic"}, "notes_on_the_results": {"notes": ["The direction of the lowest principal value lies 3° from a.", "The forces are those of the antiferromagnetic state that was calculated, at 0 K. Its spins then have less symmetry than the crystal, so the fit averages the force constants over their domains, and misses the harmonic forces by 0.7%. Heat that the spins carry is left out, and so is their scattering of phonons. That scattering would lower the lattice's part, above all where the spins are disordered. In our test at 300 K, MnF₂, MnO and MnTe, and NiO and Fe₂O₃ with a U, came out at 0.7 to 1.4 times their measured conductivities, but Cr₂O₃ at 3.4 times.", "The conductivity would be 17% higher without four-phonon scattering, and 1% lower in the relaxation-time approximation.", "Our own correction for the longest sound waves, which phono3py's mesh samples poorly, gives 15% of the conductivity.", "The grains' walls are taken to scatter every phonon. The conductivity in grains includes 0.53 W/(m K) of tunnelling, which was calculated again with the walls' scattering added to the modes' widths. The values by axis within one grain include tunnelling.", "Tunnelling isn't calculated again for the mean values without four-phonon scattering and with one isotope of each element, but is held at 0.53 W/(m K).", "By the fitted force constants, the lowest optical mode at Γ is 124 cm⁻¹, with 98% of its kinetic energy on Zn; and the lowest mode of the waves that double the cell, at the zone-boundary point q = (1, 0, 0), is 22 cm⁻¹, moving the atoms mostly along b, with 52% of its kinetic energy on Pd, 28% on O (12% on O3) and 14% on Mn. Under 40 cm⁻¹ the fit can be off by tens of cm⁻¹, and can hide a weak instability. A mode can be low because its atoms are heavy, so these shares needn't show which atom is held most loosely.", "A separate calculation of its harmonic spectrum, by frozen waves, found no imaginary mode at its own wavevectors.", "The remaining notes are on the crystal's structure and ground state.", "Without a U, the gap in r²SCAN of a compound with moments on an open d shell can be several times too narrow."]}, "run_times": {"this_property": ["Drawing of randomly displaced supercells: 3 s on 4 vCPUs (AMD EPYC).", "r²SCAN single point, 58 runs (spin-polarised): from 20 s (78 atoms, 2×2×2 k-mesh) to 1.8 min (130 atoms, 12 k-points) on 16 vCPUs, summing to 53 min.", "PBEsol+U single point (26 atoms, 32 k-points, spin-polarised): 16 s on 4 vCPUs (AMD EPYC 9R45).", "PBEsol+U single point (26 atoms, 160 k-points, spin-polarised): 31 s on 16 vCPUs (AMD EPYC).", "PBEsol+U relaxation (26 atoms, 72 k-points, spin-polarised, 5 steps): 1.8 min on 4 vCPUs (Intel Xeon Platinum 8124M).", "PBEsol+U single point with band energies (26 atoms, 160 k-points, bands at 132 k-points, spin-polarised): 1.9 min on 4 vCPUs (Intel Xeon 6975P-C).", "PBEsol+U single point with band energies, 2 runs (26 atoms, 160 k-points, spin-polarised): 4 s (bands at 30 k-points) and 4 s (bands at 69 k-points) on one H100 GPU.", "PBEsol+U DFPT permittivity and Born charges with their ground state (26 atoms, 96 k-points, further k-points of its own for the field's response, spin-polarised): 2.4 min on 16 vCPUs (AMD EPYC).", "phono3py and FourPhonon, phonon Boltzmann transport with three-phonon scattering and randomly sampled four-phonon processes, after a fit of force constants to given forces (13 atoms, 630 three-phonon q-points): 5.7 min on 16 vCPUs (AMD EPYC).", "Together these used 17 vCPU-hours and 8 s of an H100."]}}